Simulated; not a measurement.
{"formula": "KCl", "space_group": "Fm-3m", "property": "sound speeds, the Debye temperature, and rough estimates of the thermal conductivity", "method": {"name": "Christoffel's equation for sound, starting from the crystal as relaxed in r²SCAN+rVV10", "program": "dft", "run_in": "r²SCAN+rVV10", "by_quantity": ["Debye temperature, longitudinal speed of sound, transverse speed of sound: r²SCAN+rVV10, from the elastic constants"], "in_general": "The elastic constants, from strained cells in the ground state's own method, give the speeds and the Debye temperature. Cahill's model gives the conductivity of a glass, and Slack's formula a rough one for the crystal, with no scattering calculated and the anharmonicity guessed from Poisson's ratio. In our test on 51 measured crystals, with r²SCAN's elastic constants, Slack's was typically off by a factor of 2.6, either way. The ground state's own program gives the stresses. Our own scripts fit the elastic constants to them, and apply the published formulas."}, "values": {"longitudinal_sound_speed_of_a_polycrystal_in_km/s": 4.18, "shear_sound_speed_of_a_polycrystal_in_km/s": 2.32, "Debye_mean_of_the_sound_speeds_in_km/s": 2.46, "highest_sound_speed_in_any_direction_in_km/s": 5.06, "lowest_sound_speed_in_any_direction_in_km/s": 1.74, "acoustic_impedance_of_a_polycrystal_in_MRayl": 8.5, "Debye_temperature_from_the_elastic_constants_in_K": 235, "least_lattice_thermal_conductivity_at_300_K_by_Cahill's_model_in_W/(m_K)": 0.48, "lattice_thermal_conductivity_at_300_K_by_Slack's_formula_in_W/(m_K)": 3.7}, "structure": {"cell": {"a": 6.234}, "sites": [["K", "4a", 0, 0, 0], ["Cl", "4b", 0.5, 0.5, 0.5]], "relaxed_in": "r²SCAN+rVV10", "starting_structure": "a measured one from the Crystallography Open Database"}, "notes_on_the_results": {"notes": ["Sound, from the elastic constants by the DFT code's r²SCAN+rVV10: in a polycrystal 4.18 km/s lengthwise and 2.32 in shear, from a bulk modulus of 21.1 GPa, a shear modulus of 11.0 GPa and a density of 2.04 g/cm³. Its acoustic impedance is 8.5 MRayl.", "The three waves' speeds in km/s are 5.06, 1.74 and 1.74 along a. Over all directions they range from 1.74 to 5.06.", "Debye temperature: 235 K, from a mean speed of 2.46 km/s, which is over the single crystal's directions and weights the slowest waves most.", "Cahill's model gives 0.48 W/(m K) at 300 K for the conductivity that its lattice would have as a glass, which is roughly the least that it could have.", "Slack's formula gives 3.7 W/(m K) at 300 K, for 2 atoms in the primitive cell and a Grüneisen parameter of 1.64, which is only guessed from Poisson's ratio, 0.28. No scattering of phonons was calculated."]}, "run_times": {"this_calculation": ["r²SCAN+rVV10 relaxation in a fixed cell for the elastic constants, 2 runs (2 atoms, 7×7×7 k-mesh, 1 step): 8 to 13 s each on 4 vCPUs (Intel Xeon)."]}}